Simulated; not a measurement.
{"film": "amorphous In–Ga oxide (In:Ga = 2:1)", "defect": "an oxygen vacancy", "method": "Plane-wave PAW DFT in VASP 6.6.1, with the potentials In_d, Ga_d_GW, Zn, O and H, at 450 eV, in a periodic amorphous cell of about 72 metal atoms, made self-consistent at the one k-point (¼, ¼, ¼). Each run begins with a rough one in PBEsol, which in a charged cell gives a BRMIX warning, as it starts from neutral atoms. Every run is a single point at a structure that r²SCAN relaxed in our DFT code, in a cell that a learned potential had quenched. A defect's structure is a minimum from a search about one site. It needn't be the lowest there, nor its charge the stable one. The cell has one defect for about 100 O, and a uniform background cancels any charge. Its O are matched to the perfect film's by the least movement, which also names any vacant site, and a distance from the defect is from the nearest of that site and its H. r²SCAN and LAK are meta-GGAs, and HSE06 is a screened hybrid. A quadrupole coupling, as NMR sees it, is C_Q = eQV_zz/h, where V_zz is the largest principal value in size of the electric field gradient at the nucleus, with the atoms at rest and no spin. η is that tensor's asymmetry, from 0 to 1, and near 1 the sign of C_Q means little. Q is 2.85783 for ²H, −25.58 for ¹⁷O, 772 for ¹¹⁵In, 107 for ⁷¹Ga and 122 for ⁶⁷Zn, in mb (Pyykkö, Mol. Phys. 116, 1328, 2018), the last good to 8%. The cores are frozen, so their polarisation is left out. The atoms described are any H, any hydroxyl's O, the nearest metal to any H on metal and, where electrons are trapped, the nearby metal or pair of metals whose spheres gain most s electrons in r²SCAN. Beside an H, those must also match the metals that hold the electrons in our DFT code. If that leaves no O or no metal, the most changed one is added, which is that within 4 Å whose 1s level the defect moves most, up or down. In, Ga and Zn count as bonded to O within 2.65, 2.35 and 2.5 Å, and to H within 2.45, 2.2 and 2.25, and H to O within 1.3.", "film's_making": "The film is modelled by 8 cubic, periodic and stoichiometric cells of 180 atoms, with no surface and no hydrogen of their own. A learned potential cooled each from a melt, at 10 K/ps from 1,900 to 700 K, at no pressure. r²SCAN relaxed the cells to zero pressure, though a cube keeps a shear stress of about 1 GPa, and aged them: it put a vacancy (neutral, and +2) or a proton at each O, or a hydride beside each metal atom, relaxed, undid that and relaxed again, and kept any form that was over 0.04 eV lower with no O–O or metal–metal bond. A wider search can still find lower ones. A sputtered or ALD film isn't made so, and its structure may differ.", "known_errors": "Against PySCF's r²SCAN with all electrons in 11 small molecules, the gradients at In, Ga and Zn were on average 10 to 12% too small with the usual potentials, and 2 to 4% with semicore ones, which free the next s and p shells. With either they were about 4% too small at O, and 3% too large at H. In four cells of amorphous InGaZnO₄, semicore potentials raised In's by 10%, Ga's by 9% and Zn's by 4%. No value here is corrected for that. In five defects' cells with the usual potentials, a cutoff of 600 eV or four k-points moved an element's in r²SCAN by under 1% on average. No larger cell was tried, and no second code has repeated a film.", "lab_check": "Against seven measured couplings of Zn, Ga and O in crystalline oxides and hydroxides, r²SCAN's median miss was 20%, which misses our bar of 15%, LAK's 20% and HSE06's 18%. r²SCAN's were 20 to 26% too small at three Ga, 43% at the one Zn, and up to 17% too large at three O. With semicore potentials, which we tried afterwards, its median miss was 18%. We found none at In or H, or in a film.", "series": "Quadrupole couplings: oxygen vacancies in amorphous In–Ga oxide (In:Ga = 2:1)", "cell": {"name": "cell 3, site 146", "atoms_with_no_defect": "In48 Ga24 O108", "side_Å": 13.19, "film's_density_g/cm³": 6.44}, "charge": "0", "metals_about_the_vacant_site_in_the_perfect_film": "In4", "atoms_within_4_Å_of_the_defect_or_described_below,_by_their_numbers_in_this_cell,_xyz_in_Å": "the vacant site: 0.00 0.00 0.00; In 0: 0.17 -0.50 1.55; In 22: -1.45 1.58 0.18; In 42: -1.18 -1.52 -1.14; O 131: 2.47 -0.66 0.43; In 21: 2.01 -0.27 -1.62; O 84: -1.83 0.43 -1.84; O 175: -1.85 -1.82 0.90; O 169: 0.32 -1.06 -2.65; O 153: 1.33 2.31 1.43; O 76: 2.31 1.73 -1.11; O 93: -2.52 0.57 2.00; O 90: -0.07 -3.21 -0.65; O 89: 0.41 -2.50 2.10; O 134: 0.01 0.58 3.35; O 107: -0.51 3.22 -1.09; In 37: 3.14 1.40 0.95; O 117: -1.04 3.21 1.66; Ga 64: -0.86 -3.50 1.19; Ga 59: 0.26 2.40 3.02; In 44: -0.78 0.57 -3.77; O 136: -3.67 1.56 -0.14; Ga 60: 1.38 3.10 -2.10", "about_this_form": ["In r²SCAN this form's highest filled level lies 0.3 to 0.7 eV under the conduction edge. "], "nuclei": [{"nucleus": "¹⁷O of atom 175", "is": "the most changed O within 4 Å", "neighbours_(and_how_many_O_each_metal_has)": "Ga at 1.88 Å (5 O), Ga at 1.98 Å (6 O), In at 2.18 Å (5 O), In at 2.50 Å (4 O)", "from_the_defect_Å": 2.75, "in_the_perfect_film": "Ga at 1.82 Å (5 O), Ga at 1.91 Å (6 O), In at 2.15 Å (6 O)", "moved_from_there_Å": 0.22, "in_the_perfect_film_in_r²SCAN": {"C_Q_MHz": 5.77, "η": 0.65}, "C_Q_MHz": {"r²SCAN": 3.61, "LAK": 3.5, "HSE06": 3.76}, "η": {"r²SCAN": 0.88, "LAK": 0.87, "HSE06": 0.89}}, {"nucleus": "¹¹⁵In of atom 0", "is": "a metal with a share of the trapped electrons", "neighbours": "O at 2.08, 2.11, 2.50 and 2.56 Å; nearest metal In at 2.97 Å", "from_the_defect_Å": 1.64, "in_the_perfect_film": "O at 2.08, 2.13, 2.19, 2.20, 2.36 and 2.41 Å; nearest metal Ga at 3.10 Å", "moved_from_there_Å": 0.73, "s_electrons_gained_in_r²SCAN": 0.16, "in_the_perfect_film_in_r²SCAN": {"C_Q_MHz": 313, "η": 0.79}, "C_Q_MHz": {"r²SCAN": 390, "LAK": 395, "HSE06": 412}, "η": {"r²SCAN": 0.34, "LAK": 0.4, "HSE06": 0.36}}, {"nucleus": "¹¹⁵In of atom 22", "is": "a metal with a share of the trapped electrons", "neighbours": "O at 2.24, 2.24, 2.27, 2.35 and 2.36 Å; nearest metal In at 2.97 Å", "from_the_defect_Å": 2.15, "in_the_perfect_film": "O at 2.13, 2.22, 2.25, 2.26, 2.34 and 2.38 Å; nearest metal In at 3.28 Å", "moved_from_there_Å": 0.06, "s_electrons_gained_in_r²SCAN": 0.09, "in_the_perfect_film_in_r²SCAN": {"C_Q_MHz": -94, "η": 0.43}, "C_Q_MHz": {"r²SCAN": 25, "LAK": -31, "HSE06": -28}, "η": {"r²SCAN": 0.98, "LAK": 0.77, "HSE06": 0.83}}], "other_atoms_within_4_Å": {"columns": "the atom (and its neighbours), its distance from the defect in Å, C_Q in MHz in the perfect film in r²SCAN, the same here in r²SCAN, LAK and HSE06, and η here in r²SCAN", "rows": ["In 42 (5 O, was 6 O) 2.23 121 250 244 261 0.68", "O 131 (In3Ga) 2.59 -2.60 2.90 2.79 3.02 0.79", "In 21 (5 O, was 6 O) 2.60 -194 -254 -251 -268 0.57", "O 84 (In4) 2.63 2.02 -1.58 -1.47 -1.52 0.69", "O 169 (In4) 2.87 2.70 2.77 2.63 2.87 0.75", "O 153 (In2Ga) 3.02 4.71 4.25 4.07 4.50 0.52", "O 76 (In3Ga) 3.09 2.88 3.01 2.90 3.04 0.70", "O 93 (In3Ga) 3.27 -1.25 0.83 0.86 -0.85 0.99", "O 90 (In2Ga) 3.28 3.51 3.92 3.63 -4.12 0.96", "O 89 (In2Ga) 3.29 5.30 5.33 4.85 5.65 0.34", "O 134 (In2Ga, was In3Ga) 3.40 -1.40 3.87 3.64 3.99 0.35", "O 107 (In2Ga2) 3.44 3.16 3.33 3.20 3.36 0.74", "In 37 (6 O) 3.57 -168 -147 -147 -156 0.85", "O 117 (In3Ga) 3.76 -1.64 1.41 -1.34 1.52 0.99", "Ga 64 (6 O) 3.80 -13.0 -15.8 -15.9 -16.2 0.33", "Ga 59 (5 O) 3.87 15.1 14.9 15.0 15.3 0.50", "In 44 (6 O) 3.89 -94 -115 -114 -121 0.80", "O 136 (In3Ga) 3.99 -1.44 -0.95 -0.94 -0.95 0.66", "Ga 60 (5 O) 3.99 -26.4 -28.1 -28.3 -29.2 0.22"]}, "run_times": ["r²SCAN ground state, with core levels and field gradients, in VASP, 2 runs (179 to 180 atoms): 734 to 1,109 s each on 16 vCPUs (AMD EPYC).", "LAK ground state, with core levels and field gradients, in VASP (179 atoms): 531 s on 16 vCPUs (AMD EPYC).", "HSE06 ground state, with core levels and field gradients, in VASP (179 atoms): 3,200 s on 16 vCPUs (AMD EPYC)."]}